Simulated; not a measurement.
{"formula": "ZrCo5Zn7", "space_group": "Imm2", "property": "plasma frequency and Fermi velocity", "method": {"name": "r²SCAN", "program": "The DFT code and BoltzTraP2 26.3.1", "known_error": "In our tests on 28 metals, its plasma frequencies missed the measured ones by 13% in the median and were mostly too high, most of all in the magnets Fe and FeSn, at 1.7 and 2.6 times the measured."}, "notes": ["BoltzTraP2 interpolated the bands from 1408 irreducible k-points. The sums over the Fermi surface are at 300 K, without spin–orbit coupling. The plasma frequency is Drude's, unscreened. All electrons are taken to have one mean free path λ, which isn't calculated. Correlations that make electrons heavier are left out.", "These are the figures of the magnetic order that is given, and can change much with that order.", "The remaining notes are on the crystal's structure and ground state.", "r²SCAN puts the magnetic metals Cr, Fe and Co too low in energy beside many of their compounds, so one that has been made can seem unstable, most of all where that element is among its competing phases.", "r²SCAN can give a metal moments that are too large, or that the real one lacks, and can choose the wrong order."], "structure": {"cell": {"a": 4.825, "b": 8.464, "c": 8.497}, "sites": [["Zr", "2a", 0, 0, 0], ["Co", "2b", 0, 0.5, 0.3001], ["Co", "8e", 0.2465, 0.2425, 0.7843], ["Zn", "2a", 0, 0, 0.3485], ["Zn", "2a", 0, 0, 0.6712], ["Zn", "2b", 0, 0.5, 0.7496], ["Zn", "4d", 0, 0.2912, 0.5312], ["Zn", "4d", 0, 0.3433, 0.0338]], "relaxed_in": "r²SCAN", "starting_structure": "a calculated one from the Alexandria database"}, "values": {"plasma_frequency_eV": 3.11, "rms_fermi_velocity_1e5_m_per_s": 3.17, "resistivity_times_mean_free_path_1e-16_ohm_m2": 19.1, "lowest_plasma_frequency_eV": 3.01, "highest_plasma_frequency_eV": 3.2, "resistivity_times_mean_free_path_along_best_axis_1e-16_ohm_m2": 18.6, "resistivity_times_mean_free_path_along_worst_axis_1e-16_ohm_m2": 19.7, "spin_polarisation_of_current_percent": 51}, "ground_state": {"method": "r²SCAN", "program": "dft", "energy_above_hull_meV_per_atom": 21, "magnetic_order": "ferromagnetic"}, "notes_on_the_results": {"notes": ["The plasma frequency is 3.20 eV along c, 3.12 along b and 3.01 along a, with a root mean square of 3.11.", "The resistivity times λ is 18.6 × 10⁻¹⁶ Ω m² along c, 18.9 along b and 19.7 along a, with a harmonic mean of 19.1.", "The mean plasma frequency is 2.70 eV for the majority spin and 1.54 eV for the minority spin, which add in squares. In these sums the two spins have 0.20 and 0.29 states per eV and atom, with root-mean-square velocities of 4.36 and 2.02 × 10⁵ m/s. With one relaxation time, the current's spin polarisation is 51%, in favour of the majority spin."]}, "run_times": {"this_property": ["r²SCAN single point with band energies, 9 runs (13 atoms, 640 k-points, spin-polarised): from 58 s (bands at 89 k-points) to 2.1 min (bands at 530 k-points) on 16 vCPUs, summing to 14 min.", "BoltzTraP2, band interpolation and Boltzmann transport, 4 runs (13 atoms, 14 bands): from 6 s (89 irreducible k-points) to 16 s (1,408 irreducible k-points) on 4 vCPUs (AMD EPYC), summing to 38 s.", "Together these used 3.7 vCPU-hours."]}}